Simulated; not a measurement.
{"formula": "PrRh4B4", "space_group": "P4_2/nmc", "property": "electric field gradients and quadrupole couplings", "method": {"name": "r²SCAN", "program": "our DFT code", "known_error": "In our tests on 74 crystals, 83 quadrupole couplings of various elements lay typically 10% from the measured ones, and within 25% four times in five, though small ones can be far off."}, "notes": ["The gradients are for atoms at rest. Vzz is the tensor's principal value of largest size. A coupling is the size of eQVzz/h, for the isotope's tabulated quadrupole moment Q (Stone, IAEA, INDC(NDS)-0833, 2021).", "In our tests on five metals of lanthanides with 4f in the core, each relaxed in both codes, our DFT code's and VASP's gradients at atoms other than the lanthanide and Pt differed by up to a quarter, and small ones and their asymmetries by more.", "Any hyperfine field from the 4f moments of Pr is left out.", "The remaining notes are on the crystal's structure and ground state.", "A real form can lie above another if it is made at high pressure or temperature. DFT can also misrank two forms, as r²SCAN puts rutile above anatase, and hcp Co above bcc.", "Pr is calculated as trivalent, with its 4f electrons held in the core, so their moment and levels are left out. Its PAW file is pslibrary's, regenerated with an added f projector that was set by agreement with VASP."], "caution": "Some of these results are doubtful; see the notes after them.", "values": {"sites": {"Pr": {"Vzz_1e21_V_per_m2": null}, "Rh": {"Vzz_1e21_V_per_m2": -2.89, "asymmetry": 0.71}, "B": {"Vzz_1e21_V_per_m2": -0.4, "asymmetry": 0.43, "Vzz_axis": "at 21° to its shortest bond (to B)", "isotope": "11B", "quadrupole_coupling_size_MHz": 0.392, "highest_NQR_line_MHz": 0.202}}}, "structure": {"origin_choice": 2, "cell": {"a": 5.353, "c": 7.524}, "sites": [["Pr", "2a", 0.75, 0.25, 0.75], ["Rh", "8g", 0.25, 0.502, 0.6077], ["B", "8g", 0.25, 0.0808, 0.9035]], "relaxed_in": "r²SCAN", "starting_structure": "a calculated one from the Materials Project"}, "ground_state": {"method": "r²SCAN", "program": "our DFT code", "energy_above_hull_meV_per_atom": 60, "magnetic_order_without_4f_moments": "none"}, "notes_on_the_results": {"notes": ["In 10²¹ V/m², Vzz comes out as −8.55 (asymmetry 0.00) at Pr. That isn't given as a value, since the 4f electrons are frozen as a round shell, which leaves out their own gradient.", "By Löwdin's projections, B's p orbital along the axis of Vzz holds 0.87 electrons, and the two across it 0.83 each on average. These counts move charge from anions to cations, so they compare only between sites with like neighbours, and to about 0.03 electron. In our tests an imbalance of under 0.2 electron followed the gradient poorly.", "At Rh, a coarser mesh of k-points may change the gradient by up to a quarter, or by 0.04 × 10²¹ V/m² where it is small.", "The remaining notes are on the crystal's structure and ground state.", "Another structure of this formula, one built by analogy with a form of PrIr₄B₄, in space group P4_2/n, lies 60 meV per atom below the crystal."]}, "run_times": {"this_property": ["Our DFT code, r²SCAN single point with electric field gradients (18 atoms, 864 k-points): 13 s on 16 vCPUs (AMD EPYC).", "Our DFT code, r²SCAN single point with electric field gradients (18 atoms, 392 k-points): 23 s on 4 vCPUs (AMD EPYC).", "Our DFT code, r²SCAN single point (18 atoms, 392 k-points): 37 s on 4 vCPUs (AMD EPYC).", "Together these used 7.5 vCPU-minutes."]}}